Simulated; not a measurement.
{"formula": "CoSi", "space_group": "P2_13", "property": "relaxed structure and ground state", "method": {"name": "r²SCAN", "program": "dft", "in_general": "The crystal is relaxed with density functional theory in a plane-wave PAW code, using r²SCAN, a meta-GGA functional, with spin. DFT starts from a learned potential's guess (PET-MAD or PET-OMat) where that lies near the starting structure, and from the starting structure too where the guess goes far. A few collinear magnetic orders are tried wherever a moment survives, and the relaxation keeps the starting symmetry unless such an order lowers it. All this is at 0 K, for perfectly ordered crystals, without zero-point energy, spin–orbit coupling, a Hubbard U or long-range dispersion forces.", "caveats": ["r²SCAN puts the magnetic metals Cr, Fe and Co too low in energy beside many of their compounds, so one that has been made can seem unstable, most of all where that element is among its competing phases. In our tests, the formation energies of CoSb, Co₂P, Zr₂Co, HfCo₂, FeGe, FeSi and Cr₃Si lay about 0.1 to 0.2 eV per atom above measured ones, but those of Pt's alloys with Cr or Fe (CrPt₃, FePt, FePt₃ and Fe₃Pt) lay about as far below."]}, "notes": ["r²SCAN puts the magnetic metals Cr, Fe and Co too low in energy beside many of their compounds, so one that has been made can seem unstable, most of all where that element is among its competing phases. In our tests, the formation energies of CoSb, Co₂P, Zr₂Co, HfCo₂, FeGe, FeSi and Cr₃Si lay about 0.1 to 0.2 eV per atom above measured ones, but those of Pt's alloys with Cr or Fe (CrPt₃, FePt, FePt₃ and Fe₃Pt) lay about as far below."], "values": {"volume_Å3_per_atom": 10.53, "density_g_per_cm3": 6.86, "formation_energy_eV_per_atom": -0.479, "cohesive_energy_eV_per_atom": 5.18, "band_gap_eV": 0.0, "magnetic_order": "none"}, "structure": {"cell": {"a": 4.383}, "sites": [["Co", "4a", 0.1043, 0.1043, 0.1043], ["Si", "4a", 0.4064, 0.4064, 0.4064]], "relaxed_in": "r²SCAN", "starting_structure": "a measured one from the Crystallography Open Database", "before_relaxation": {"space_group": "P2_13", "cell": {"a": 4.438}, "sites": [["Co", "4a", 0.11, 0.11, 0.11], ["Si", "4a", 0.407, 0.407, 0.407]]}}, "measured": ["Measured at an unlisted temperature: a = 4.438 Å (Boren, Arkiv foer Kemi, Mineralogi och Geologi, A 11, 1, 1933; COD 1010036). Cells that old were often given in kX units, and so may be 0.2% too short. The relaxed volume is 3.7% smaller. In the measured cell, the relaxed fractional coordinates put every atom within 0.05 Å of its measured place."], "notes_on_the_results": {"notes": ["Relaxed CoSi: space group P2_13, 8 atoms in the primitive cell, 10.53 Å³ per atom, 6.86 g/cm³", "Neighbours: Co has 7 Si (1 at 2.29, 3 at 2.31 and 3 at 2.40 Å) and 6 Co at 2.70 Å. Si has 7 Co (1 at 2.29, 3 at 2.31 and 3 at 2.40 Å) and 6 Si at 2.71 Å.", "Formation energy: −0.479 eV per atom, from ferromagnetic fcc Co (space group Fm-3m, lower in r²SCAN than its usual form) and Si (space group Fd-3m).", "Cohesive energy: 5.18 eV per atom, from free atoms. The elements' own are Co 4.73, Si 4.67. The calculated values leave out spin–orbit coupling, which lowers the cohesive energy of this crystal by 0.06 eV per atom, to 5.12. That estimate has only the changes in the elements' own cohesive energies.", "Magnetism: no moments. No lower state came from starting with parallel or opposed spins.", "Band gap (r²SCAN): none, as the valence and conduction bands overlap, by at least 0.21 eV. The density of states at the Fermi level, averaged over about 0.1 eV, is 0.14 per eV per atom."]}, "run_times": {"this_calculation": ["The learned potential PET-OMat, first guess at the structure, which DFT may not use (8 atoms): 12 s on 4 vCPUs (AMD EPYC).", "r²SCAN single point, 6 runs (8 atoms): from 7 s (432 k-points, light settings) to 33 s (432 k-points, spin-polarised, light settings) on 4 vCPUs (Intel Xeon), summing to 1.8 min.", "r²SCAN single point, 4 runs (16 atoms, spin-polarised, light settings): from 9 s (6×6×6 k-mesh) to 13 s (216 k-points) on 16 vCPUs (Intel Xeon), summing to 45 s.", "r²SCAN relaxation (8 atoms, 432 k-points, 8 steps): 22 s on 4 vCPUs (Intel Xeon).", "r²SCAN single point with band energies, 2 runs (8 atoms, 9×9×9 k-mesh): 11 s (bands at 9 k-points) and 15 s (bands at 162 k-points) on 4 vCPUs (Intel Xeon).", "r²SCAN single point with band energies (8 atoms, 9×9×9 k-mesh, bands at 508 k-points): 16 s on 16 vCPUs (Intel Xeon).", "Together these used 28 vCPU-minutes."]}}